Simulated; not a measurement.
{"material": "BaZr₀.₇₅Ge₀.₂₅O₃/PbZrO₃ on PbZrO₃(001)", "family": "junctions of perovskite oxides", "design": {"substrate": "PbZrO3", "face": "001", "first": "BaZr0.75Ge0.25O3", "second": "PbZrO3"}, "junction": "BaZr₀.₇₅Ge₀.₂₅O₃/PbZrO₃ on PbZrO₃(001)", "structure": "perovskite", "substrate": "PbZrO₃", "face": "(001)", "method": {"program": "dft", "version": "0.2.0 for most permittivities and relaxations of superlattices", "settings": "PAW at 520 eV. Each layer is relaxed in r²SCAN as a strained bulk crystal. Its band edges are those of a dielectric-dependent hybrid, which is PBE0 with its share of exact exchange set once to the inverse of the layer's electronic permittivity in r²SCAN. r²SCAN adds the shifts from a finer k-mesh and from spin–orbit coupling. The potentials at the atoms of an r²SCAN superlattice line up the two layers, whose middles are held while the interfaces relax, and the barriers are the mean of its two interfaces'."}, "check_against_measurements": {"summary": "The barrier for holes was compared with five measured junctions (Schafranek et al., 2011; Treske et al., 2015; Baniecki et al., 2017; Kim et al., 2019; Hoffmann et al., 2026), which are too few for a verdict. Two of the five are photoemission values that their authors think 0.3 and 0.4 eV too small, and two more junctions were left out since laboratories disagree. Its mean error was 0.58 eV in a value, more than the measured values' mean size of 0.34 eV, and 0.43 eV in a change between two junctions, which beats predicting no change (0.73 eV) only through one of the five. Two barriers calculated as 1.1 eV were measured as 0.16 and 0.30 eV, and one calculated as −0.54 eV as 0.15 eV. HSE06, which hadn't been chosen beforehand, did better on the same five, with 0.37 eV in a value and 0.16 eV in a change. The barrier for electrons did worse than predicting no change, with a mean error of 1.2 eV on six junctions, whose values were derived from valence offsets and gaps, or from tunnelling fits that their authors call underestimates (Kim et al., 2017 and 2019; Cho et al., 2021). Alloys and the gaps are unchecked.", "properties": {"barrier for holes": {"bar": "missed, with too few cases, an error in a change of 0.43 eV, against a bar of 0.35 and 0.73 for predicting no change, and an error in a value of 0.58 eV, against a bar of 0.17", "least_change_taken_as_resolved": "0.75 eV"}}, "failed": {"barrier for electrons": "an error in a change of 0.83 eV, against a bar of 0.13 and 0.27 for predicting no change"}}, "warnings": "An alloy is one small ordered cell, the interfaces are undoped, and the atoms don't vibrate. Whether a layer could be grown, or would relax its strain, separate or take another structure, is untested. Each bulk layer keeps a centre of inversion, so a ferroelectric is calculated unpolarised. The superlattice's free planes can polarise. In five junctions with a titanate, barring their moves in the plane changed the r²SCAN line-up by up to 0.05 eV. Relaxed in the DFT code's r²SCAN, eleven alloys' lattice constants lay from 0.1% below to 0.8% above the interpolated ones, so an alloy's strains can be out by that much. Two B cations in equal amounts are in rock-salt order, whose gap may be far from a random alloy's. The layers share an AO plane at one interface and a BO₂ plane at the other, and the barriers are the mean of the two. Those planes leave no charge even where the cations' valences differ, so any electron gas is left out.", "definitions": "The barrier for electrons is the second layer's conduction edge less the first's, and that for holes is the first's valence edge less the second's. Of the four methods, the last is the result, and the only one that the check against measurements speaks of. The substrate only sets the lattice in the plane. Strain is positive under tension, against a lattice that in an alloy is interpolated linearly between calculated ones.", "barriers_from_the_first_layer_into_the_second_eV": {"r²SCAN": {"electrons": -0.217, "holes": -0.513}, "HSE06": {"electrons": -0.313, "holes": -0.829}, "dielectric-dependent hybrid": {"electrons": -0.467, "holes": -1.047}, "that hybrid with spin–orbit coupling": {"electrons": -0.8, "holes": -1.032}}, "calculated_alignment": "straddling (type I)", "layers": [{"material": "BaZr₀.₇₅Ge₀.₂₅O₃", "is_an_ordered_model_of_an_alloy": true, "strains_along_the_cell_vectors_in_the_plane_percent": [0.02, 0.02], "principal_strains_in_the_plane_percent": [0.02, 0.02], "strain_along_the_growth_percent": -0.13, "mean_bonds_A": {"Zr–O": 2.098, "Ge–O": 1.969}, "mean_B_O_B_angles_degrees": {"in the plane": 180.0, "across the plane": 180.0}, "electronic_permittivity_r2scan": 4.5, "share_of_exact_exchange": 0.222, "orbitals_of_the_edges_r2scan": {"valence": {"O 2p": 0.998}, "conduction": {"O 2p": 0.006, "Zr 4d": 0.994}}, "gap_eV": {"r²SCAN": 3.849, "HSE06": 4.848, "dielectric-dependent hybrid": 5.34, "that hybrid with spin–orbit coupling": 5.327}, "structure_before_relaxing_A": {"symbols": ["O", "O", "O", "O", "O", "O", "O", "O", "O", "O", "O", "O", "Zr", "Zr", "Zr", "Ge", "Ba", "Ba", "Ba", "Ba"], "cell": [[5.846, 0.0, 0.0], [0.0, 5.846, 0.0], [0.0, 0.0, 8.266151]], "positions": [[1.31535, 1.60765, -0.206631], [4.23835, 1.31535, 0.206631], [1.60765, 4.53065, -0.206631], [4.53065, 4.23835, 0.206631], [0.292333, 0.0, 2.066538], [2.630667, 2.923, 2.066538], [1.31535, 1.60765, 4.339706], [4.23835, 1.31535, 3.926445], [1.60765, 4.53065, 4.339706], [4.53065, 4.23835, 3.926445], [-0.292333, 0.0, 6.199614], [3.215333, 2.923, 6.199614], [0.0, 0.0, 0.0], [2.923, 2.923, 0.0], [0.0, 0.0, 4.133076], [2.923, 2.923, 4.133076], [2.923, 0.0, 2.066538], [0.0, 2.923, 2.066538], [2.923, 0.0, 6.199614], [0.0, 2.923, 6.199614]]}, "structure_after_relaxing_A": {"symbols": ["O", "O", "O", "O", "O", "O", "O", "O", "O", "O", "O", "O", "Zr", "Zr", "Zr", "Ge", "Ba", "Ba", "Ba", "Ba"], "cell": [[5.846, 0.0, 0.0], [0.0, 5.846, 0.0], [0.000128, 0.000314, 8.256565]], "positions": [[1.465745, 1.465809, 8.257075], [4.380553, 1.465659, -0.000145], [1.465575, 4.380655, 8.25671], [4.380383, 4.380505, -0.00051], [-0.000333, -4e-05, 2.082222], [2.923322, 2.923064, 2.185417], [1.521427, 1.52146, 4.127904], [4.324714, 1.521453, 4.128482], [1.521414, 4.324861, 4.128083], [4.324701, 4.324854, 4.128661], [5.846461, 0.000354, 6.174343], [2.922806, 2.92325, 6.071148], [-0.0, 0.0, -0.0], [2.923, 2.923, -0.0], [6.4e-05, 0.000157, 4.128282], [2.923064, 2.923157, 4.128282], [2.923046, -2e-05, 2.117816], [4.8e-05, 2.923188, 2.117839], [2.923082, 0.000334, 6.138749], [8e-05, 2.923126, 6.138726]]}}, {"material": "PbZrO₃", "is_an_ordered_model_of_an_alloy": false, "strains_along_the_cell_vectors_in_the_plane_percent": [0.0, 0.0], "principal_strains_in_the_plane_percent": [0.0, 0.0], "strain_along_the_growth_percent": -0.1, "mean_bonds_A": {"Zr–O": 2.107}, "mean_B_O_B_angles_degrees": {"in the plane": 157.4, "across the plane": 157.4}, "electronic_permittivity_r2scan": 5.93, "share_of_exact_exchange": 0.169, "orbitals_of_the_edges_r2scan": {"valence": {"O 2p": 0.764, "Pb 6s": 0.226, "Pb 6p": 0.005}, "conduction": {"O 2s": 0.13, "O 2p": 0.056, "Zr 4s": 0.01, "Zr 5s": 0.012, "Zr 4d": 0.181, "Pb 6p": 0.611}}, "gap_eV": {"r²SCAN": 3.12, "HSE06": 3.706, "dielectric-dependent hybrid": 3.826, "that hybrid with spin–orbit coupling": 3.495}, "structure_before_relaxing_A": {"symbols": ["O", "O", "O", "O", "O", "O", "O", "O", "O", "O", "O", "O", "Zr", "Zr", "Zr", "Zr", "Pb", "Pb", "Pb", "Pb"], "cell": [[5.846, 0.0, 0.0], [0.0, 5.846, 0.0], [0.0, 0.0, 8.267]], "positions": [[1.31535, 1.60765, -0.206687], [4.23835, 1.31535, 0.206687], [1.60765, 4.53065, -0.206687], [4.53065, 4.23835, 0.206687], [0.292283, 0.0, 2.06675], [2.630717, 2.923, 2.06675], [1.31535, 1.60765, 4.340187], [4.23835, 1.31535, 3.926813], [1.60765, 4.53065, 4.340187], [4.53065, 4.23835, 3.926813], [-0.292283, 0.0, 6.20025], [3.215283, 2.923, 6.20025], [0.0, 0.0, 0.0], [2.923, 2.923, 0.0], [0.0, 0.0, 4.1335], [2.923, 2.923, 4.1335], [2.923, 0.0, 2.06675], [0.0, 2.923, 2.06675], [2.923, 0.0, 6.20025], [0.0, 2.923, 6.20025]]}, "structure_after_relaxing_A": {"symbols": ["O", "O", "O", "O", "O", "O", "O", "O", "O", "O", "O", "O", "Zr", "Zr", "Zr", "Zr", "Pb", "Pb", "Pb", "Pb"], "cell": [[5.846, 0.0, 0.0], [0.0, 5.846, 0.0], [0.0, 0.0, 8.258414]], "positions": [[1.268742, 1.652184, 7.945999], [4.191742, 1.270816, 0.312415], [1.654258, 4.575184, 7.945999], [4.577258, 4.193816, 0.312415], [0.409885, 0.046191, 2.064603], [2.513115, 2.969191, 2.064603], [1.268742, 1.652184, 4.441622], [4.191742, 1.270816, 3.816792], [1.654258, 4.575184, 4.441622], [4.577258, 4.193816, 3.816792], [5.436115, -0.046191, 6.19381], [3.332885, 2.876809, 6.19381], [0.0, -0.0, 0.0], [2.923, 2.923, 0.0], [0.0, -0.0, 4.129207], [2.923, 2.923, 4.129207], [2.966443, -0.073087, 2.064603], [-0.043443, 2.849913, 2.064603], [2.879557, 0.073087, 6.19381], [0.043443, 2.996087, 6.19381]]}}], "superlattice": {"thicknesses_A": {"BaZr₀.₇₅Ge₀.₂₅O₃": 22.7, "PbZrO₃": 26.8}, "atoms_held": [1, 3, 6, 8, 11, 14, 17, 20, 23, 26, 29, 31, 34, 36, 39, 42, 45, 48, 51, 53, 56, 59, 63, 66, 70, 73, 76, 79, 82, 85, 89, 92, 95, 98, 102, 105, 108, 111, 115, 118], "structure_before_relaxing_A": {"symbols": ["O", "O", "O", "O", "O", "O", "O", "O", "O", "O", "O", "O", "O", "O", "O", "O", "O", "O", "O", "O", "O", "O", "O", "O", "O", "O", "O", "O", "O", "O", "O", "O", "O", "Zr", "Zr", "Zr", "Zr", "Zr", "Zr", "Zr", "Zr", "Ge", "Ge", "Ge", "Ba", "Ba", "Ba", "Ba", "Ba", "Ba", "Ba", "Ba", "Ba", "Ba", "Ba", "O", "O", "O", "O", "O", "O", "O", "O", "O", "O", "O", "O", "O", "O", "O", "O", "O", "O", "O", "O", "O", "O", "O", "O", "O", "O", "O", "O", "O", "O", "O", "O", "O", "O", "O", "O", "O", "O", "O", "Zr", "Zr", "Zr", "Zr", "Zr", "Zr", "Zr", "Zr", "Zr", "Zr", "Zr", "Zr", "Zr", "Pb", "Pb", "Pb", "Pb", "Pb", "Pb", "Pb", "Pb", "Pb", "Pb", "Pb", "Pb", "Pb"], "cell": [[5.846, 0.0, 0.0], [0.0, 5.846, 0.0], [0.000352, 0.000864, 49.545399]], "positions": [[1.465617, 1.465495, 0.00051], [1.465745, 1.465809, 8.257075], [1.465873, 1.466123, 16.51364], [4.380681, 1.465973, 8.25642], [4.380809, 1.466287, 16.512985], [1.465447, 4.380341, 0.000145], [1.465575, 4.380655, 8.25671], [1.465703, 4.380969, 16.513275], [4.380511, 4.380819, 8.256055], [4.380639, 4.381133, 16.51262], [5.845667, 5.84596, 2.082222], [5.845795, 0.000274, 10.338787], [5.845923, 0.000588, 18.595352], [2.923322, 2.923064, 2.185417], [2.92345, 2.923378, 10.441982], [2.923578, 2.923692, 18.698547], [1.521427, 1.52146, 4.127904], [1.521555, 1.521774, 12.384469], [1.521683, 1.522088, 20.641034], [4.324714, 1.521453, 4.128482], [4.324842, 1.521767, 12.385047], [4.32497, 1.522081, 20.641612], [1.521414, 4.324861, 4.128083], [1.521542, 4.325175, 12.384648], [1.52167, 4.325489, 20.641213], [4.324701, 4.324854, 4.128661], [4.324829, 4.325168, 12.385226], [4.324957, 4.325482, 20.641791], [0.000461, 0.000354, 6.174343], [0.000589, 0.000668, 14.430908], [2.922806, 2.92325, 6.071148], [2.922934, 2.923564, 14.327713], [2.923062, 2.923878, 22.584278], [-0.0, -0.0, 0.0], [0.000128, 0.000314, 8.256565], [0.000256, 0.000628, 16.51313], [2.923128, 2.923314, 8.256565], [2.923256, 2.923628, 16.51313], [6.4e-05, 0.000157, 4.128282], [0.000192, 0.000471, 12.384847], [0.00032, 0.000785, 20.641412], [2.923064, 2.923157, 4.128282], [2.923192, 2.923471, 12.384847], [2.92332, 2.923785, 20.641412], [2.923046, 5.84598, 2.117816], [2.923174, 0.000294, 10.374381], [2.923302, 0.000608, 18.630946], [4.8e-05, 2.923188, 2.117839], [0.000176, 2.923502, 10.374404], [0.000304, 2.923816, 18.630969], [2.923082, 0.000334, 6.138749], [2.92321, 0.000648, 14.395314], [8e-05, 2.923126, 6.138726], [0.000208, 2.92344, 14.395291], [0.000336, 2.923754, 22.651856], [1.269094, 1.653048, 24.457742], [1.269094, 1.653048, 32.716156], [1.269094, 1.653048, 40.97457], [4.192094, 1.27168, 25.082572], [4.192094, 1.271679, 33.340986], [4.192094, 1.271679, 41.5994], [4.191742, 1.270816, 0.312415], [1.65461, 4.576048, 24.457742], [1.65461, 4.576048, 32.716156], [1.65461, 4.576048, 40.97457], [4.57761, 4.19468, 25.082572], [4.57761, 4.19468, 33.340986], [4.57761, 4.19468, 41.5994], [4.577258, 4.193816, 0.312415], [0.410237, 0.047054, 26.83476], [0.410237, 0.047054, 35.093174], [0.410237, 0.047054, 43.351588], [2.513467, 2.970054, 26.83476], [2.513467, 2.970055, 35.093174], [2.513467, 2.970054, 43.351588], [1.269094, 1.653048, 29.211779], [1.269094, 1.653048, 37.470193], [1.269094, 1.653048, 45.728607], [4.192094, 1.271679, 28.586949], [4.192094, 1.27168, 36.845363], [4.192094, 1.271679, 45.103777], [1.65461, 4.576048, 29.211779], [1.65461, 4.576048, 37.470193], [1.65461, 4.576048, 45.728607], [4.57761, 4.19468, 28.586949], [4.57761, 4.19468, 36.845363], [4.57761, 4.19468, 45.103777], [5.436467, 5.800673, 22.705553], [5.436467, 5.800672, 30.963967], [5.436467, 5.800672, 39.222381], [5.436467, 5.800672, 47.480795], [3.333237, 2.877673, 30.963967], [3.333237, 2.877673, 39.222381], [3.333237, 2.877673, 47.480795], [0.000352, 0.000863, 24.770157], [0.000352, 0.000863, 33.028571], [0.000352, 0.000863, 41.286985], [2.923352, 2.923864, 24.770157], [2.923352, 2.923864, 33.028571], [2.923352, 2.923864, 41.286985], [2.923, 2.923, 0.0], [0.000352, 0.000863, 28.899364], [0.000352, 0.000863, 37.157778], [0.000352, 0.000863, 45.416192], [2.923352, 2.923864, 28.899364], [2.923352, 2.923864, 37.157778], [2.923352, 2.923864, 45.416192], [2.966795, 5.773776, 26.83476], [2.966795, 5.773776, 35.093174], [2.966795, 5.773776, 43.351588], [5.802909, 2.850777, 26.83476], [5.802909, 2.850777, 35.093174], [5.802909, 2.850777, 43.351588], [2.879909, 0.07395, 22.705553], [2.879909, 0.07395, 30.963967], [2.879909, 0.07395, 39.222381], [2.879909, 0.07395, 47.480795], [0.043795, 2.996951, 30.963967], [0.043795, 2.99695, 39.222381], [0.043795, 2.99695, 47.480795]]}, "structure_after_relaxing_A": {"symbols": ["O", "O", "O", "O", "O", "O", "O", "O", "O", "O", "O", "O", "O", "O", "O", "O", "O", "O", "O", "O", "O", "O", "O", "O", "O", "O", "O", "O", "O", "O", "O", "O", "O", "Zr", "Zr", "Zr", "Zr", "Zr", "Zr", "Zr", "Zr", "Ge", "Ge", "Ge", "Ba", "Ba", "Ba", "Ba", "Ba", "Ba", "Ba", "Ba", "Ba", "Ba", "Ba", "O", "O", "O", "O", "O", "O", "O", "O", "O", "O", "O", "O", "O", "O", "O", "O", "O", "O", "O", "O", "O", "O", "O", "O", "O", "O", "O", "O", "O", "O", "O", "O", "O", "O", "O", "O", "O", "O", "O", "Zr", "Zr", "Zr", "Zr", "Zr", "Zr", "Zr", "Zr", "Zr", "Zr", "Zr", "Zr", "Zr", "Pb", "Pb", "Pb", "Pb", "Pb", "Pb", "Pb", "Pb", "Pb", "Pb", "Pb", "Pb", "Pb"], "cell": [[5.846, 0.0, 0.0], [0.0, 5.846, 0.0], [0.000352, 0.000864, 49.545399]], "positions": [[1.358629, 1.579061, -0.03828], [1.465745, 1.465809, 8.257075], [1.472028, 1.463231, 16.500855], [4.380681, 1.465973, 8.25642], [4.390233, 1.483118, 16.524564], [1.586247, 4.497571, -0.031163], [1.465575, 4.380655, 8.25671], [1.45496, 4.378068, 16.50436], [4.380511, 4.380819, 8.256055], [4.369183, 4.396371, 16.518925], [5.904737, 5.849876, 2.090322], [5.845795, 0.000274, 10.338787], [5.885449, 0.004608, 18.600159], [2.885682, 2.92792, 2.231488], [2.92345, 2.923378, 10.441982], [2.899909, 2.934405, 18.687426], [1.532665, 1.51145, 4.170974], [1.521555, 1.521774, 12.384469], [1.519284, 1.557908, 20.638966], [4.333786, 1.527967, 4.138216], [4.324842, 1.521767, 12.385047], [4.335555, 1.559366, 20.59747], [1.512653, 4.315292, 4.171519], [1.521542, 4.325175, 12.384648], [1.54984, 4.3596, 20.669538], [4.31995, 4.332619, 4.13879], [4.324829, 4.325168, 12.385226], [4.339275, 4.347843, 20.581459], [-0.006288, 0.001194, 6.182991], [0.000589, 0.000668, 14.430908], [2.93562, 2.923444, 6.087481], [2.922934, 2.923564, 14.327713], [2.978467, 3.036641, 22.534259], [0.006831, 0.04035, 0.000544], [0.000128, 0.000314, 8.256565], [-0.005065, 0.006886, 16.514166], [2.923128, 2.923314, 8.256565], [2.918389, 2.928397, 16.501488], [0.005141, 0.000348, 4.138243], [0.000192, 0.000471, 12.384847], [-0.085815, 0.029217, 20.646114], [2.918654, 2.923318, 4.15932], [2.923192, 2.923471, 12.384847], [2.90683, 2.899805, 20.611614], [2.925637, 5.850133, 2.15587], [2.923174, 0.000294, 10.374381], [2.886118, 0.004599, 18.630577], [0.00633, 2.925746, 2.156407], [0.000176, 2.923502, 10.374404], [-0.000882, 2.942111, 18.614102], [2.925525, 3.9e-05, 6.14992], [2.92321, 0.000648, 14.395314], [-0.001509, 2.923031, 6.150018], [0.000208, 2.92344, 14.395291], [-0.023816, 2.911221, 22.625656], [1.291048, 1.648632, 24.682434], [1.269094, 1.653048, 32.716156], [1.318424, 1.594183, 40.978437], [4.270999, 1.320431, 24.812748], [4.192094, 1.271679, 33.340986], [4.180249, 1.245995, 41.530068], [4.216213, 1.282075, 0.139209], [1.74579, 4.614907, 24.566951], [1.65461, 4.576048, 32.716156], [1.604837, 4.51748, 40.975995], [4.630084, 4.159416, 24.876056], [4.57761, 4.19468, 33.340986], [4.589156, 4.167387, 41.528725], [4.566391, 4.20043, 0.143452], [0.374152, -0.231995, 26.826106], [0.410237, 0.047054, 35.093174], [0.250316, -0.171723, 43.355272], [2.702821, 3.131998, 26.793921], [2.513467, 2.970055, 35.093174], [2.671601, 2.752893, 43.364007], [1.303851, 1.632658, 29.113821], [1.269094, 1.653048, 37.470193], [1.332637, 1.585782, 45.674482], [4.233775, 1.280187, 28.645562], [4.192094, 1.27168, 36.845363], [4.147023, 1.200945, 45.272628], [1.717298, 4.596372, 29.151136], [1.65461, 4.576048, 37.470193], [1.5903, 4.514079, 45.666643], [4.652287, 4.139684, 28.660942], [4.57761, 4.19468, 36.845363], [4.621148, 4.116315, 45.26233], [5.919171, 5.806455, 22.687407], [5.500292, 5.692889, 30.953603], [5.436467, 5.800672, 39.222381], [5.504307, 5.68383, 47.479682], [3.335063, 2.997689, 30.958415], [3.333237, 2.877673, 39.222381], [3.24684, 2.784264, 47.519218], [-0.014298, 0.008857, 24.772083], [0.000352, 0.000863, 33.028571], [-0.008456, 0.045148, 41.260659], [2.903387, 2.852824, 24.701798], [2.923352, 2.923864, 33.028571], [2.929729, 2.969029, 41.265208], [2.936957, 2.962491, 0.082089], [-0.02832, 0.029897, 28.900985], [0.000352, 0.000863, 37.157778], [0.033541, 0.074288, 45.422937], [2.939265, 2.881368, 28.896794], [2.923352, 2.923864, 37.157778], [2.8849, 3.001539, 45.444838], [2.780567, 5.577158, 26.743619], [2.966795, 5.773776, 35.093174], [2.974567, 6.139846, 43.380368], [5.760218, 3.044604, 26.80132], [5.802909, 2.850777, 35.093174], [5.787565, 3.206618, 43.375881], [2.707479, -0.273681, 22.547087], [2.840231, -0.046984, 30.936814], [2.879909, 0.07395, 39.222381], [3.015427, 0.314887, 47.518127], [-0.013892, 3.079865, 30.919934], [0.043795, 2.99695, 39.222381], [-0.114603, 3.217491, 47.513636]]}}, "run_times": ["r²SCAN relaxation of a strained layer in the DFT code, 4 runs (20 atoms): 27 to 152 s each on 16 vCPUs (AMD EPYC, Intel Xeon).", "r²SCAN bands and permittivity of a strained layer in the DFT code, 2 runs (20 atoms): 106 to 465 s each on 16 vCPUs (Intel Xeon).", "r²SCAN, HSE06, dielectric-dependent hybrid and spin–orbit levels of a strained layer in the DFT code, 2 runs (20 atoms): 105 to 162 s each on 16 vCPUs (AMD EPYC).", "r²SCAN relaxation of the superlattice (120 atoms): 735 s on 16 vCPUs (Intel Xeon)."]}